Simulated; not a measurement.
{"material": "amorphous SiO₂/largely crystalline HfO₂ with an oxide layer of 50% Ba and 50% Bi", "family": "dipole layers between amorphous silica and largely crystalline hafnia", "design": {"dopant": "Ba", "codopant": "Bi", "share": 50}, "added_cations_1e14_per_cm2": {"Ba": 3.63, "Bi": 3.63}, "method": "Learned potentials made this structure. NEP89 quenched the two films, and PET-MAD relaxed them, and then, with every mass set to 25 u, melted the middle of the stack at 5000 K, held it at 3200 K for 4.5 ps, cooled it to 1400 K in 9 ps and then to 100 K, and relaxed it. r²SCAN at 500 eV (PAW, Γ point, dipole correction) then relaxed it for up to 12 steps, towards 0.12 eV/Å. Atoms tagged 0 stayed where the potentials put them, and those tagged 2 moved as one body. The undoped stacks' and crystalline oxides' values were calculated beforehand in the DFT code, with the same PAW files. A threshold shift is the vacuum step of a blank, which is the same stack with a layer of HfO₂, less this stack's.", "check_against_measurements": "This method missed its check: for six elements, differences between mean shifts were 0.32 V off, where 0.25 was allowed and predicting no change gives 0.44. That supports a large change's direction, and not its size. The other quantities are unchecked. No measured shift was compared for Ba. No measured shift was compared for Bi.", "limits": "There is no silicon channel, gate metal or fixed charge, and the layer was put at the interface by hand. The potentials have no explicit long-range electrostatics. PET-MAD's energies favour large dipoles more than r²SCAN's do, so it probably exaggerates differences between layers. The slab's free faces can set its gap. The melt's height is fixed by an assumed volume for each oxide, which the added thickness mostly repeats.", "note": "This is one small glass. Its step scatters from glass to glass by 0.6 to 1.2 V, depending on the layer, so only the mean of many is a prediction. A state's shares are as the DFT code divides it among the atoms, and another division would give other shares.", "zero_of_the_shifts": "The blank only adds HfO₂ to HfO₂, which should shift nothing, yet its vacuum step lies 0.26 ± 0.05 V from that of the stack with no layer, for an unknown cause. So the zero of these shifts is unsure by about that much, and those from the blank were mostly more negative than the measured ones.", "threshold_shift_of_all_cells_V": {"mean": -1.156, "standard_error": 0.077, "cells": 127, "mean_from_the_stack_with_no_layer": -0.893}, "r2SCAN": {"vacuum_step_hafnia_less_silica_eV": 0.375, "slab_gap_eV": 2.983, "highest_filled_state_shares": {"O": 0.95, "Si": 0.0, "Hf": 0.05, "Ba": 0.0, "Bi": 0.0}, "lowest_empty_state_shares": {"O": 0.38, "Si": 0.02, "Hf": 0.04, "Ba": 0.03, "Bi": 0.55}, "threshold_shift_V": -1.109, "largest_force_left_eV_per_angstrom": 0.112, "dopants": {"Ba": {"effective_coordination_number": 5.23, "oxygen_bond_angstrom": 2.708, "share_of_its_oxygens_on_Si": 0.7, "share_of_its_oxygens_on_Hf": 0.3}, "Bi": {"effective_coordination_number": 3.58, "oxygen_bond_angstrom": 2.186, "share_of_its_oxygens_on_Si": 0.64, "share_of_its_oxygens_on_Hf": 0.43}}, "Si_O_Si_bridges": 41, "oxygens_on_one_Si": 14, "O_O_bonds": 0}, "structure_from_the_learned_potentials": {"cell_angstrom": [10.5, 10.5, 30.0], "elements": "O O Si O O O O O O O Si O O O Si Si O O Si Si O O Si Si O O Si O Si Si O Si Si Si Si Si O Si Si O Si O Si O O O O O Si O O O O O O Si O O O O O O O Si O O Si O O O O O O Hf Hf Hf O O O Hf O O O O O Hf O O O Hf Hf Hf O O O Hf O O O O O Hf O O O O O O O Hf O O O O Hf O Hf O O Hf Hf O O O Hf O O O O O Hf O Hf Hf Hf Hf O Hf O O O Hf O Hf O O O O Ba O Bi O O Bi Ba Ba O Ba Bi Bi O O", "tags": "101000101101001011110110100000111000111111111010111100001000001000010111221122212111221111121222212112122121221211111212211122222221111211122221111111111111111111", "positions_angstrom": [[8.823, 9.039, 10.172], [10.096, 2.97, 6.244], [1.543, 7.762, 12.654], [10.276, 7.886, 8.367], [8.275, 9.634, 7.723], [0.673, 5.413, 7.485], [8.336, 4.97, 10.608], [6.567, 9.819, 5.578], [1.222, 6.211, 9.868], [1.18, 7.97, 14.147], [7.968, 6.648, 6.592], [7.56, 8.978, 13.052], [10.433, 0.871, 7.788], [6.603, 4.826, 8.585], [6.224, 8.153, 13.309], [10.237, 1.318, 6.233], [3.717, 1.062, 13.892], [6.956, 2.379, 13.015], [8.055, 2.686, 14.14], [2.333, 5.596, 10.884], [8.426, 7.992, 5.737], [3.725, 1.854, 11.326], [5.766, 3.801, 17.421], [3.906, 7.888, 8.143], [3.754, 6.376, 10.875], [9.047, 0.356, 5.609], [1.273, 0.52, 8.619], [5.052, 3.951, 6.763], [8.095, 9.594, 6.111], [8.754, 8.41, 8.675], [6.544, 4.845, 16.467], [4.029, 7.96, 11.102], [3.176, 2.592, 9.975], [2.573, 0.771, 6.079], [4.541, 2.48, 7.214], [5.128, 10.182, 6.244], [1.642, 6.097, 12.309], [10.392, 1.816, 12.343], [10.246, 9.561, 10.87], [6.579, 6.56, 13.449], [6.806, 4.354, 10.136], [5.382, 8.367, 11.854], [3.073, 2.107, 12.853], [2.634, 4.071, 10.42], [3.317, 3.624, 13.315], [2.347, 10.496, 7.515], [9.561, 2.136, 13.674], [4.578, 6.407, 7.994], [9.021, 3.531, 10.128], [10.06, 2.942, 11.195], [5.663, 4.519, 11.192], [7.533, 2.807, 10.038], [7.896, 7.128, 8.162], [5.435, 1.147, 6.926], [3.135, 2.264, 6.418], [9.962, 4.317, 7.206], [9.857, 0.39, 11.716], [4.354, 2.448, 8.82], [2.32, 7.533, 7.904], [6.473, 6.124, 6.235], [8.878, 5.3, 6.482], [1.109, 0.936, 5.398], [4.114, 8.582, 9.6], [0.96, 6.769, 8.379], [9.624, 3.639, 8.653], [4.681, 8.892, 7.129], [5.628, 5.337, 7.386], [1.878, 1.82, 9.372], [3.78, 10.468, 5.32], [0.245, 8.31, 11.741], [1.459, 1.806, 12.658], [0.869, 9.957, 9.77], [5.75, 5.55, 22.67], [7.005, 2.048, 24.251], [8.692, 3.929, 19.436], [5.931, 1.944, 20.522], [8.474, 5.552, 22.856], [5.751, 2.049, 22.669], [5.713, 0.299, 24.626], [3.196, 7.468, 19.178], [5.712, 7.305, 24.625], [3.188, 0.347, 16.986], [9.53, 2.077, 19.259], [10.304, 5.729, 15.365], [0.458, 3.801, 24.618], [9.59, 7.301, 23.144], [2.392, 5.473, 19.093], [9.812, 7.262, 21.014], [7.076, 7.636, 20.28], [3.161, 0.326, 19.023], [8.65, 5.2, 16.258], [7.007, 9.047, 24.251], [7.625, 1.929, 15.497], [3.226, 2.051, 22.865], [5.754, 9.046, 22.668], [9.588, 3.8, 23.143], [0.459, 0.3, 24.618], [4.577, 7.043, 20.75], [8.475, 9.05, 22.857], [4.561, 3.878, 21.024], [3.229, 7.15, 17.131], [4.338, 7.303, 23.156], [6.95, 0.313, 20.017], [8.155, 7.299, 24.674], [2.9, 3.801, 24.678], [4.553, 9.127, 19.03], [5.712, 3.803, 24.626], [4.637, 3.021, 16.52], [8.153, 3.801, 24.67], [1.75, 9.049, 24.251], [9.862, 3.884, 21.058], [0.458, 7.3, 24.618], [1.955, 9.044, 18.808], [7.427, 5.498, 19.089], [5.958, 5.446, 20.476], [1.83, 0.286, 20.591], [0.587, 1.934, 20.549], [0.501, 5.545, 22.662], [1.929, 2.145, 18.886], [1.752, 5.548, 24.25], [7.007, 5.551, 24.251], [1.812, 7.388, 20.696], [4.573, 0.318, 21.084], [8.577, 7.016, 17.126], [9.588, 0.301, 23.145], [3.223, 9.053, 22.865], [2.899, 0.301, 24.68], [3.224, 5.552, 22.864], [0.498, 2.048, 22.663], [8.155, 0.299, 24.673], [4.339, 0.301, 23.157], [9.9, 0.258, 21.105], [8.714, 7.21, 19.168], [0.534, 9.114, 20.475], [5.882, 9.217, 20.528], [4.34, 3.803, 23.154], [1.822, 3.726, 20.91], [3.202, 3.632, 19.475], [9.798, 8.869, 18.889], [0.5, 9.046, 22.663], [8.471, 2.05, 22.857], [1.752, 2.05, 24.25], [2.898, 7.301, 24.679], [0.854, 5.573, 20.602], [4.471, 1.96, 19.152], [2.793, 8.533, 11.966], [10.023, 5.546, 19.062], [4.986, 4.66, 18.626], [2.115, 4.688, 15.458], [7.104, 3.643, 20.75], [4.72, 0.916, 15.764], [4.205, 5.845, 14.745], [5.282, 8.64, 14.552], [5.113, 7.093, 16.113], [9.122, 6.453, 12.972], [0.652, 8.168, 16.577], [8.177, 4.304, 14.366], [6.681, 0.439, 11.53], [8.442, 1.506, 17.426], [5.513, 4.56, 13.471], [9.154, 3.59, 17.294], [6.837, 2.753, 18.249]]}, "structure_after_r2SCAN": {"cell_angstrom": [10.5, 10.5, 30.0], "elements": "O O Si O O O O O O O Si O O O Si Si O O Si Si O O Si Si O O Si O Si Si O Si Si Si Si Si O Si Si O Si O Si O O O O O Si O O O O O O Si O O O O O O O Si O O Si O O O O O O Hf Hf Hf O O O Hf O O O O O Hf O O O Hf Hf Hf O O O Hf O O O O O Hf O O O O O O O Hf O O O O Hf O Hf O O Hf Hf O O O Hf O O O O O Hf O Hf Hf Hf Hf O Hf O O O Hf O Hf O O O O Ba O Bi O O Bi Ba Ba O Ba Bi Bi O O", "tags": "101000101101001011110110100000111000111111111010111100001000001000010111221122212111221111121222212112122121221211111212211122222221111211122221111111111111111111", "positions_angstrom": [[8.791, 9.012, 10.169], [10.096, 2.97, 6.244], [1.489, 7.618, 12.587], [10.276, 7.886, 8.367], [8.275, 9.634, 7.723], [0.673, 5.413, 7.485], [8.278, 4.794, 10.649], [6.567, 9.819, 5.578], [1.222, 6.155, 9.838], [1.017, 7.806, 14.048], [7.968, 6.648, 6.592], [7.519, 8.786, 13.093], [10.433, 0.871, 7.788], [6.603, 4.826, 8.585], [6.176, 7.963, 13.344], [10.237, 1.318, 6.233], [3.698, 0.705, 13.719], [7.253, 2.247, 12.513], [8.059, 2.488, 13.858], [2.324, 5.512, 10.842], [8.426, 7.992, 5.737], [3.747, 1.707, 11.256], [5.462, 3.306, 17.127], [3.906, 7.888, 8.143], [3.731, 6.301, 10.792], [9.047, 0.356, 5.609], [1.273, 0.52, 8.619], [5.052, 3.951, 6.763], [8.095, 9.594, 6.111], [8.754, 8.41, 8.675], [6.246, 4.375, 16.189], [4.011, 7.863, 11.097], [3.191, 2.535, 9.975], [2.573, 0.771, 6.079], [4.541, 2.48, 7.214], [5.128, 10.182, 6.244], [1.627, 5.965, 12.265], [10.395, 1.671, 12.29], [10.241, 9.476, 10.86], [6.524, 6.372, 13.486], [6.756, 4.223, 10.102], [5.363, 8.2, 11.872], [3.074, 1.853, 12.786], [2.62, 3.987, 10.43], [3.302, 3.342, 13.311], [2.347, 10.496, 7.515], [9.674, 2.088, 13.663], [4.578, 6.407, 7.994], [8.963, 3.391, 10.087], [10.02, 2.72, 11.086], [5.582, 4.367, 11.124], [7.484, 2.705, 9.831], [7.896, 7.128, 8.162], [5.435, 1.147, 6.926], [3.135, 2.264, 6.418], [9.962, 4.317, 7.206], [9.817, 0.22, 11.791], [4.354, 2.448, 8.82], [2.32, 7.533, 7.904], [6.473, 6.124, 6.235], [8.878, 5.3, 6.482], [1.109, 0.936, 5.398], [4.123, 8.554, 9.616], [0.96, 6.769, 8.379], [9.624, 3.639, 8.653], [4.681, 8.892, 7.129], [5.628, 5.337, 7.386], [1.882, 1.813, 9.344], [3.78, 10.468, 5.32], [0.236, 8.159, 11.616], [1.47, 1.592, 12.52], [0.84, 9.96, 9.768], [5.382, 4.855, 22.377], [6.637, 1.353, 23.958], [8.345, 3.267, 19.125], [5.568, 1.275, 20.261], [8.105, 4.858, 22.564], [5.382, 1.354, 22.376], [5.345, -0.395, 24.333], [2.864, 6.78, 18.928], [5.343, 6.61, 24.333], [2.888, -0.289, 16.734], [9.184, 1.416, 18.892], [10.122, 5.456, 15.333], [0.09, 3.106, 24.325], [9.221, 6.606, 22.851], [2.03, 4.797, 18.751], [9.46, 6.555, 20.734], [6.706, 6.958, 20.056], [2.852, -0.336, 18.806], [8.454, 4.803, 16.125], [6.639, 8.352, 23.958], [7.411, 1.588, 15.024], [2.857, 1.356, 22.573], [5.385, 8.351, 22.375], [9.219, 3.106, 22.85], [0.091, -0.395, 24.326], [4.216, 6.361, 20.483], [8.107, 8.355, 22.565], [4.21, 3.183, 20.726], [2.994, 6.548, 16.88], [3.969, 6.608, 22.863], [6.581, -0.351, 19.76], [7.786, 6.604, 24.381], [2.531, 3.106, 24.385], [4.242, 8.43, 18.731], [5.343, 3.108, 24.334], [4.285, 2.567, 16.263], [7.784, 3.106, 24.377], [1.382, 8.355, 23.958], [9.503, 3.213, 20.739], [0.089, 6.606, 24.326], [1.648, 8.389, 18.581], [7.106, 4.862, 18.816], [5.622, 4.781, 20.202], [1.488, -0.368, 20.341], [0.213, 1.258, 20.244], [0.133, 4.85, 22.369], [1.607, 1.447, 18.618], [1.383, 4.854, 23.957], [6.638, 4.856, 23.958], [1.46, 6.684, 20.416], [4.176, -0.366, 20.761], [8.115, 6.6, 16.911], [9.22, -0.393, 22.852], [2.854, 8.358, 22.572], [2.53, -0.394, 24.388], [2.855, 4.857, 22.571], [0.13, 1.354, 22.371], [7.786, -0.396, 24.38], [3.971, -0.393, 22.864], [9.546, -0.406, 20.805], [8.351, 6.604, 18.954], [0.219, 8.459, 20.23], [5.53, 8.554, 20.257], [3.971, 3.108, 22.861], [1.47, 3.063, 20.593], [2.859, 2.97, 19.174], [9.463, 8.246, 18.681], [0.132, 8.351, 22.37], [8.103, 1.355, 22.564], [1.384, 1.355, 23.957], [2.529, 6.606, 24.386], [0.484, 4.895, 20.289], [4.169, 1.306, 18.826], [2.764, 8.407, 11.967], [9.655, 4.924, 18.704], [4.672, 4.081, 18.376], [2.005, 4.42, 15.416], [6.751, 2.955, 20.415], [4.491, 0.403, 15.676], [4.078, 5.653, 14.488], [5.203, 8.434, 14.572], [4.948, 6.746, 16.02], [9.055, 6.32, 12.968], [0.284, 7.88, 16.412], [8.055, 4.09, 14.206], [6.645, 0.195, 11.423], [8.156, 1.026, 16.954], [5.445, 4.352, 13.45], [8.878, 3.037, 16.98], [6.524, 2.184, 17.833]]}, "run_times": ["melt and quench of 2 cells with the learned potential PET-MAD, 64 runs (162 atoms): 2,281 to 5,493 s each on 4 vCPUs (AMD EPYC, Intel Xeon).", "r²SCAN relaxation, 128 runs (162 atoms): 98 to 1,058 s each on 16 vCPUs (AMD EPYC, Intel Xeon).", "HSE06 single point, 4 runs (162 atoms): 398 to 1,083 s each on 16 vCPUs (AMD EPYC, Intel Xeon)."]}